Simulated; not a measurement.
{"material": "amorphous Nb₀.₆P₀.₄O₂.₅ on 4H-SiC", "family": "amorphous insulators on GaN and silicon carbide", "design": {"channel": "4H-SiC", "host": "Nb", "guest": "P", "share": 0.4, "nitrogen": 0}, "what": "one cell of amorphous Nb₀.₆P₀.₄O₂.₅", "formula": "Nb18O75P12", "method": "Quenched from the melt with the learned potential PET-MAD, which also gave the vibrations, and relaxed with its cell in r²SCAN (our DFT code). The gap with vibrations is from one snapshot, so its difference from the gap at rest is noisy. A gap is at Γ. It passes over one filled level for every 20 anions, and up to as many empty ones that are spread over fewer than ten atoms. The optical permittivity is from r²SCAN in VASP.", "check_against_measurements": {"summary": "Barriers for holes were compared with 18 photoemission values from three groups, mostly of simple oxides on GaN. A change of insulator within one group's values was 0.63 eV off, against 1.03 eV for predicting no change, but among the metal oxides alone it was hardly better than predicting no change. Barriers for electrons failed the same check (1.6 eV off, no better than no change), and oxynitrides, the interface's own dipole and the other properties are unchecked.", "properties": {"barrier for holes": {"bar": "missed, with an error in a change of 0.63 eV, where 0.5 was allowed and predicting no change gives 1.03", "least_change_taken_as_resolved": "0.65 eV"}}, "failed": {"barrier for electrons": "an error in a change of 1.63 eV, against a bar of 0.50 and 1.60 for predicting no change"}}, "known_limit": "Against 12 measured cases on GaN and SiC, ten of this method's conduction edges were within about 0.8 eV, as often high as low. MgO's was about 3 eV too low, and that of an oxide of Al and Ti 1.5 eV too high. So a change in the barrier for electrons between insulators was no better than predicting none.", "caveats": ["By our own rule, a cell is partly crystallised if its cations' strongest Bragg peak is over half a perfect crystal's. Glassy ones have 0.15 to 0.4 of it, and some lie between.", "The hybrid's gaps of these glasses can miss those of real films by about 2 eV either way. Silica's is 9.9 eV against a measured 8.9 (Afanas'ev and Stesmans, 2000), and MgO's barriers on GaN are 2.3 eV for holes and 0.1 for electrons, against a measured 1.2 and 2.8 (Supardan and colleagues, 2019)."], "quench_ps": 14.4, "partly_crystallised": false, "gap_ev": {"r2scan": 3.052, "hse06": 4.136, "dielectric_dependent_pbe0": 5.522, "dielectric_dependent_pbe0_with_vibrations": 5.455}, "cations": {"Nb": {"anions_around": 5.667, "median_bond_angstrom": 1.977}, "P": {"anions_around": 4.0, "median_bond_angstrom": 1.539}}, "largest_force_left_ev_angstrom": 0.145, "structure_from_learned_potential": {"lattice_angstrom": [[12.327, 0.0, 0.0], [0.0, 12.327, 0.0], [0.0, 0.0, 12.327]], "sites_fractional": [["O", 0.9217, 0.8693, 0.5428], ["Nb", 0.2522, 0.825, 0.2341], ["P", 0.0475, 0.1767, 0.0291], ["O", 0.8983, 0.3741, 0.3998], ["Nb", 0.2193, 0.4334, 0.3647], ["Nb", 0.6299, 0.311, 0.5691], ["O", 0.2303, 0.9878, 0.5441], ["O", 0.0717, 0.4875, 0.3715], ["O", 0.0251, 0.3507, 0.1919], ["O", 0.9351, 0.2214, 0.0557], ["O", 0.455, 0.7733, 0.8384], ["O", 0.4463, 0.534, 0.1109], ["O", 0.2915, 0.8894, 0.8331], ["P", 0.0456, 0.6765, 0.1607], ["O", 0.1746, 0.2828, 0.3112], ["O", 0.1771, 0.363, 0.5477], ["Nb", 0.3349, 0.8143, 0.9614], ["P", 0.5771, 0.9409, 0.3345], ["Nb", 0.1725, 0.3937, 0.898], ["Nb", 0.8128, 0.4562, 0.8863], ["O", 0.3878, 0.0763, 0.4686], ["O", 0.5784, 0.0611, 0.537], ["O", 0.8749, 0.5815, 0.9676], ["O", 0.9168, 0.5272, 0.5359], ["O", 0.564, 0.9118, 0.2134], ["Nb", 0.3122, 0.5633, 0.1017], ["P", 0.8391, 0.5092, 0.6294], ["O", 0.3118, 0.6954, 0.1988], ["O", 0.5428, 0.8753, 0.6613], ["O", 0.7124, 0.223, 0.6692], ["O", 0.2896, 0.1828, 0.6088], ["O", 0.5089, 0.8835, 0.4206], ["O", 0.3799, 0.0071, 0.6675], ["O", 0.179, 0.9436, 0.3466], ["O", 0.7934, 0.2513, 0.2389], ["P", 0.1398, 0.9502, 0.461], ["O", 0.0785, 0.5007, 0.8745], ["P", 0.1187, 0.3895, 0.6538], ["P", 0.5094, 0.115, 0.4524], ["O", 0.6117, 0.455, 0.5233], ["O", 0.757, 0.9693, 0.5986], ["O", 0.7137, 0.2603, 0.4498], ["O", 0.5023, 0.6345, 0.4448], ["P", 0.9978, 0.7738, 0.5276], ["P", 0.3223, 0.0702, 0.5809], ["O", 0.7931, 0.3919, 0.623], ["O", 0.2434, 0.8577, 0.0751], ["O", 0.2135, 0.3633, 0.7428], ["O", 0.7431, 0.5887, 0.6203], ["P", 0.9016, 0.7052, 0.9643], ["O", 0.6855, 0.4785, 0.8398], ["O", 0.3124, 0.6688, 0.979], ["O", 0.8917, 0.5265, 0.7418], ["O", 0.3458, 0.3668, 0.4359], ["O", 0.5165, 0.2357, 0.4554], ["Nb", 0.3516, 0.3599, 0.5864], ["O", 0.0469, 0.0254, 0.4868], ["Nb", 0.6545, 0.6035, 0.4871], ["P", 0.4611, 0.958, 0.1383], ["O", 0.9097, 0.2035, 0.5393], ["O", 0.4906, 0.3112, 0.6414], ["O", 0.0158, 0.719, 0.6374], ["Nb", 0.4005, 0.8451, 0.7253], ["O", 0.1145, 0.177, 0.1445], ["O", 0.3135, 0.7764, 0.3866], ["O", 0.0208, 0.3224, 0.6824], ["O", 0.5385, 0.0676, 0.3373], ["O", 0.0624, 0.0761, 0.9706], ["O", 0.9706, 0.6994, 0.4368], ["O", 0.9005, 0.096, 0.7024], ["Nb", 0.9265, 0.5322, 0.3661], ["O", 0.9924, 0.7127, 0.8745], ["Nb", 0.8929, 0.0336, 0.5481], ["O", 0.1952, 0.6821, 0.7785], ["O", 0.1065, 0.2764, 0.9662], ["O", 0.3681, 0.9339, 0.221], ["O", 0.6722, 0.7556, 0.5211], ["O", 0.8612, 0.3143, 0.8279], ["O", 0.7572, 0.5818, 0.3877], ["O", 0.1028, 0.7735, 0.219], ["O", 0.8562, 0.469, 0.2322], ["O", 0.2666, 0.4711, 0.2327], ["O", 0.9684, 0.6299, 0.2452], ["Nb", 0.8647, 0.3452, 0.1479], ["Nb", 0.851, 0.2341, 0.39], ["Nb", 0.6362, 0.8999, 0.5454], ["O", 0.6906, 0.9308, 0.3766], ["O", 0.3663, 0.4984, 0.6097], ["O", 0.9958, 0.1866, 0.3115], ["O", 0.2747, 0.444, 0.9886], ["O", 0.9707, 0.7308, 0.0729], ["O", 0.352, 0.7487, 0.6168], ["O", 0.1248, 0.5987, 0.1117], ["Nb", 0.8659, 0.2421, 0.6943], ["Nb", 0.0672, 0.6335, 0.763], ["O", 0.4569, 0.8706, 0.0469], ["O", 0.2593, 0.5693, 0.4366], ["Nb", 0.3591, 0.6727, 0.4795], ["O", 0.8396, 0.0686, 0.4164], ["P", 0.0767, 0.2496, 0.2438], ["O", 0.787, 0.3875, 0.0265], ["O", 0.1149, 0.8316, 0.5036], ["O", 0.1017, 0.5111, 0.6597], ["O", 0.4766, 0.0692, 0.1036], ["O", 0.8115, 0.7795, 0.9526]]}, "structure_after_r2scan": {"lattice_angstrom": [[12.533, -0.072, -0.193], [-0.072, 12.146, -0.351], [-0.193, -0.351, 12.085]], "sites_fractional": [["O", 0.9287, 0.8771, 0.5598], ["Nb", 0.2494, 0.8271, 0.2261], ["P", 0.0206, 0.1777, 0.027], ["O", 0.8792, 0.3879, 0.3997], ["Nb", 0.2182, 0.441, 0.3721], ["Nb", 0.6623, 0.3378, 0.6246], ["O", 0.1912, 0.0416, 0.527], ["O", 0.0713, 0.4966, 0.3862], ["O", 0.0004, 0.3623, 0.197], ["O", 0.91, 0.2235, 0.0544], ["O", 0.4444, 0.7402, 0.824], ["O", 0.4476, 0.5167, 0.1359], ["O", 0.3155, 0.895, 0.8371], ["P", 0.0433, 0.6722, 0.1557], ["O", 0.1492, 0.2921, 0.3188], ["O", 0.2072, 0.3639, 0.5534], ["Nb", 0.3195, 0.7789, 0.9445], ["P", 0.5637, 0.91, 0.3445], ["Nb", 0.1597, 0.3891, 0.9093], ["Nb", 0.8123, 0.4517, 0.8752], ["O", 0.3715, 0.05, 0.456], ["O", 0.5598, 0.061, 0.5378], ["O", 0.8554, 0.5916, 0.9547], ["O", 0.9406, 0.5436, 0.5415], ["O", 0.5429, 0.8618, 0.2248], ["Nb", 0.3186, 0.5494, 0.1091], ["P", 0.8644, 0.5231, 0.6323], ["O", 0.3108, 0.6922, 0.1984], ["O", 0.5489, 0.906, 0.6938], ["O", 0.7543, 0.2272, 0.6913], ["O", 0.3194, 0.1836, 0.6108], ["O", 0.5003, 0.8599, 0.4367], ["O", 0.3435, 0.9812, 0.6458], ["O", 0.1758, 0.9527, 0.331], ["O", 0.7644, 0.2657, 0.2394], ["P", 0.124, 0.9634, 0.4402], ["O", 0.091, 0.5139, 0.8793], ["P", 0.1479, 0.3964, 0.6583], ["P", 0.4896, 0.1008, 0.4448], ["O", 0.6233, 0.4692, 0.5503], ["O", 0.7586, 0.984, 0.6009], ["O", 0.7039, 0.2715, 0.4809], ["O", 0.5167, 0.6349, 0.435], ["P", 0.0071, 0.7856, 0.5341], ["P", 0.3104, 0.0648, 0.5685], ["O", 0.829, 0.4006, 0.6214], ["O", 0.2342, 0.8306, 0.0569], ["O", 0.2172, 0.3622, 0.7626], ["O", 0.7695, 0.6007, 0.6279], ["P", 0.8957, 0.7143, 0.9605], ["O", 0.6966, 0.4306, 0.783], ["O", 0.3263, 0.6303, 0.9758], ["O", 0.9178, 0.5418, 0.7483], ["O", 0.3505, 0.376, 0.4129], ["O", 0.479, 0.2204, 0.434], ["Nb", 0.3857, 0.3313, 0.5567], ["O", 0.0174, 0.0185, 0.4392], ["Nb", 0.6618, 0.6084, 0.4995], ["P", 0.4655, 0.9254, 0.1298], ["O", 0.9096, 0.2082, 0.5295], ["O", 0.5262, 0.2903, 0.6371], ["O", 0.0445, 0.732, 0.6401], ["Nb", 0.413, 0.844, 0.7306], ["O", 0.0868, 0.1834, 0.1459], ["O", 0.3076, 0.7993, 0.3757], ["O", 0.0432, 0.3337, 0.667], ["O", 0.5252, 0.0363, 0.3355], ["O", 0.0298, 0.0714, 0.9676], ["O", 0.9722, 0.7094, 0.4378], ["O", 0.937, 0.1007, 0.6884], ["Nb", 0.9301, 0.5416, 0.3707], ["O", 0.9882, 0.7166, 0.8756], ["Nb", 0.8873, 0.0392, 0.5332], ["O", 0.1986, 0.709, 0.8231], ["O", 0.0783, 0.2738, 0.9641], ["O", 0.3621, 0.9357, 0.1986], ["O", 0.6631, 0.7617, 0.5596], ["O", 0.9014, 0.3362, 0.8339], ["O", 0.7667, 0.593, 0.403], ["O", 0.1022, 0.7725, 0.2174], ["O", 0.8392, 0.4788, 0.2303], ["O", 0.2476, 0.4742, 0.2353], ["O", 0.9737, 0.623, 0.2415], ["Nb", 0.8413, 0.3512, 0.1458], ["Nb", 0.8223, 0.2468, 0.3909], ["Nb", 0.6325, 0.9097, 0.5672], ["O", 0.6765, 0.91, 0.3896], ["O", 0.3955, 0.4566, 0.627], ["O", 0.9667, 0.1989, 0.3096], ["O", 0.2659, 0.4157, 0.009], ["O", 0.9605, 0.7295, 0.0764], ["O", 0.3699, 0.7498, 0.603], ["O", 0.1172, 0.5959, 0.0972], ["Nb", 0.9027, 0.2481, 0.6904], ["Nb", 0.0789, 0.6426, 0.7729], ["O", 0.4454, 0.8322, 0.0395], ["O", 0.2807, 0.5828, 0.4412], ["Nb", 0.3791, 0.6964, 0.4565], ["O", 0.8121, 0.0773, 0.41], ["P", 0.0496, 0.2602, 0.2484], ["O", 0.7745, 0.3949, 0.011], ["O", 0.1153, 0.8496, 0.4962], ["O", 0.1346, 0.5218, 0.6683], ["O", 0.5161, 0.0261, 0.0981], ["O", 0.8145, 0.797, 0.9482]]}, "run_times": ["r²SCAN and HSE06 on the channel's crystal in our DFT code (8 atoms): 8 s on 16 vCPUs (Intel Xeon).", "melt, quench and vibrations of the glass with PET-MAD, 6 runs (105 atoms): 1,366 to 2,475 s each on 4 vCPUs (AMD EPYC).", "r²SCAN relaxation of the glass in our DFT code, 6 runs (105 atoms): 176 to 1,262 s each on 16 vCPUs (AMD EPYC, Intel Xeon).", "levels of the glass in our DFT code, once with HSE06 and twice with dielectric-dependent PBE0, 6 runs (105 atoms): 277 to 709 s each on 16 vCPUs (AMD EPYC, Intel Xeon).", "melt and quench of the insulator on the channel with PET-MAD, 10 runs (278 atoms): 861 to 1,736 s each on 16 vCPUs (AMD EPYC, Intel Xeon).", "r²SCAN relaxation of the stack in our DFT code, 10 runs (374 atoms): 336 to 1,596 s each on 16 vCPUs (AMD EPYC, Intel Xeon)."]}